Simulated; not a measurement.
{"formula": "RhPdSn4", "space_group": "P4/mmm", "property": "Mössbauer parameters", "of": {"nucleus": "119Sn"}, "method": {"name": "r²SCAN", "program": "dft", "known_error": "In our tests its isomer shifts missed 27 measured ones by 0.12 mm/s on average, and its splittings were typically a quarter off, and too large for tin(II)."}, "notes": ["The parameters are for atoms at rest. Velocities are for the γ ray of 23.87 keV. The splitting has the sign of eQVzz, for the excited level's tabulated quadrupole moment Q of −132 mb (Stone, IAEA, INDC(NDS)-0833, 2021).", "The isomer shift is against CaSnO₃ or SnO₂, from the density at the nucleus by a straight line that is fitted to the measured shifts of 27 sites. How well it ranks similar crystals hasn't been tested.", "Spin–orbit coupling is left out, which can move the gradients at and beside Sn. In our tests it moved some heavy elements' by next to nothing, and Bi's in Bi₂Se₃ by over half.", "Where the asymmetry is near 1, the signs and Vzz's axis say little."], "values": {"sites": {"Sn": {"isomer_shift_mm_per_s": 1.97, "quadrupole_splitting_mm_per_s": 0.48, "Vzz_1e21_V_per_m2": -5.1, "asymmetry": 0.95, "Vzz_axis": "at right angles to c"}}}, "structure": {"cell": {"a": 4.529, "c": 6.402}, "sites": [["Rh", "1a", 0, 0, 0], ["Pd", "1d", 0.5, 0.5, 0.5], ["Sn", "4i", 0, 0.5, 0.2458]], "relaxed_in": "r²SCAN", "starting_structure": "a calculated one from the Alexandria database"}, "ground_state": {"method": "r²SCAN", "program": "dft", "energy_above_hull_meV_per_atom": 0, "magnetic_order": "none"}, "notes_on_the_results": {"notes": ["By Löwdin's projections, Sn's valence shell holds 1.42 s and 2.53 p electrons, of which the p orbital along the axis of Vzz holds 0.86 electrons, and the two across it 0.83 each on average. These counts move charge from anions to cations, so they compare only between sites with like neighbours, and to about 0.03 electron. In our tests an imbalance of under 0.2 electron followed the gradient poorly. In a few test crystals an s electron was worth about +3.6 mm/s of shift, and a p electron −0.4."]}, "run_times": {"this_property": ["r²SCAN single point with electric field gradients (6 atoms, 2,916 k-points): 10 s on 16 vCPUs (AMD EPYC).", "r²SCAN single point with electric field gradients (6 atoms, 1,372 k-points): 16 s on 4 vCPUs (AMD EPYC).", "r²SCAN single point (6 atoms, 640 k-points): 15 s on 4 vCPUs (AMD EPYC).", "Together these used 4.7 vCPU-minutes."]}}